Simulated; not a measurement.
{"series": "dissociative adsorption, as the face changes (reaction: SiCl₄(g) → SiCl₃* + Cl*; crystal: 4H-SiC; cover of the other sites: H)", "what_changes": "the face", "about": "These values are gathered from the members' own records, and the series may have further members that aren't given here. A pair of members is compared in the methods that have both. The methods disagree on it if two put it in opposite orders, each by more than any stated margin, and it's otherwise too close to tell if one is within that margin. Signs are counted likewise. A percentage is null where the mean size is within the margin. Agreement between methods doesn't show that they're right.", "quantities": [{"quantity": "the barrier from the lowest earlier minimum on the surface to the saddle, in eV", "methods_and_checks": ["Plane-wave PAW DFT on slabs in the DFT code, with no zero-point terms. A learned potential proposed the structures, r²SCAN+rVV10 converged them, and any other method is a single point on those. This sort of step missed our check against measurements. Against 3 measured activation energies of hydrides' and HCl's sticking on Si(001) and Ge(001), with zero-point terms added and the lowest of our mechanisms for each, r²SCAN+rVV10 was off by 0.33 eV on average (98% of their mean size), and too low in each. On the same structures the error was 0.26 eV (77%) in HSE06-D3(BJ), 0.21 eV (62%) in rev-vdW-DF2, 0.19 eV (57%) in RPBE. An apparent activation energy of sticking is only a rough measure of the saddle's energy from the gas. RPBE has no dispersion term, so can put a state that dispersion binds, as it does a large adsorbed molecule, far too high. The methods' agreement is therefore also counted without it."], "members": [{"member": "(000-1) with bilayer steps, at two neighbouring atoms of a step's edge (bare Si and bare Si)", "note": "Its own record lists a doubt.", "r²SCAN+rVV10": 0.49, "HSE06-D3(BJ)": 0.44, "rev-vdW-DF2": 0.23, "RPBE": 0.57}, {"member": "(000-1), at two neighbouring top atoms (bare C and bare C)", "note": "Its own record lists a doubt.", "r²SCAN+rVV10": 1.14, "HSE06-D3(BJ)": 1.1, "rev-vdW-DF2": 0.73, "RPBE": 1.29}, {"member": "(0001) with bilayer steps, at two neighbouring atoms of a step's edge (bare C and bare C)", "note": "Its own record lists a doubt.", "r²SCAN+rVV10": 1.68, "HSE06-D3(BJ)": 1.45, "rev-vdW-DF2": 1.29, "RPBE": 1.97, "ωB97M-V": 1.37}, {"member": "(0001), at two neighbouring top atoms (bare Si and bare Si)", "note": "No path was found."}, {"member": "(11-20), at two bonded surface atoms (bare Si and bare C)", "r²SCAN+rVV10": 0.47, "HSE06-D3(BJ)": 0.38, "rev-vdW-DF2": 0.42, "RPBE": 0.83, "ωB97M-V": 0.5}], "agreement": {"margin": 0.03, "all methods but RPBE": {"on_each_member's_sign": {"agree": 4, "disagree": 0}, "on_each_pair's_order": {"agree": 5, "disagree": 1}}, "all methods": {"on_each_member's_sign": {"agree": 4, "disagree": 0}, "on_each_pair's_order": {"agree": 5, "disagree": 1}}, "HSE06-D3(BJ) against r²SCAN+rVV10": {"on_each_member's_sign": {"agree": 4, "disagree": 0}, "on_each_pair's_order": {"agree": 5, "disagree": 0, "too_close_to_tell": 1}, "mean_difference": -0.102, "mean_absolute_difference_as_percent_of_the_mean_size": 10.8, "mean_absolute_difference_in_changes_between_members_as_percent_of_their_mean_size": 14.3}, "rev-vdW-DF2 against r²SCAN+rVV10": {"on_each_member's_sign": {"agree": 4, "disagree": 0}, "on_each_pair's_order": {"agree": 5, "disagree": 0, "too_close_to_tell": 1}, "mean_difference": -0.277, "mean_absolute_difference_as_percent_of_the_mean_size": 29.4, "mean_absolute_difference_in_changes_between_members_as_percent_of_their_mean_size": 28.3}, "ωB97M-V against r²SCAN+rVV10": {"on_each_member's_sign": {"agree": 2, "disagree": 0}, "on_each_pair's_order": {"agree": 1, "disagree": 0}, "mean_difference": -0.14, "mean_absolute_difference_as_percent_of_the_mean_size": 15.8, "mean_absolute_difference_in_changes_between_members_as_percent_of_their_mean_size": 28.1}, "RPBE against r²SCAN+rVV10": {"on_each_member's_sign": {"agree": 4, "disagree": 0}, "on_each_pair's_order": {"agree": 5, "disagree": 0, "too_close_to_tell": 1}, "mean_difference": 0.22, "mean_absolute_difference_as_percent_of_the_mean_size": 23.3, "mean_absolute_difference_in_changes_between_members_as_percent_of_their_mean_size": 22.9}}}, {"quantity": "the largest rise on the whole way from the reactants to the products, any desorption included, in eV", "methods_and_checks": ["Plane-wave PAW DFT on slabs in the DFT code, with no zero-point terms. A learned potential proposed the structures, r²SCAN+rVV10 converged them, and any other method is a single point on those. This sort of step missed our check against measurements. Against 3 measured activation energies of hydrides' and HCl's sticking on Si(001) and Ge(001), with zero-point terms added and the lowest of our mechanisms for each, r²SCAN+rVV10 was off by 0.33 eV on average (98% of their mean size), and too low in each. On the same structures the error was 0.26 eV (77%) in HSE06-D3(BJ), 0.21 eV (62%) in rev-vdW-DF2, 0.19 eV (57%) in RPBE. An apparent activation energy of sticking is only a rough measure of the saddle's energy from the gas. RPBE has no dispersion term, so can put a state that dispersion binds, as it does a large adsorbed molecule, far too high. The methods' agreement is therefore also counted without it."], "members": [{"member": "(000-1) with bilayer steps, at two neighbouring atoms of a step's edge (bare Si and bare Si)", "note": "Its own record lists a doubt.", "r²SCAN+rVV10": 0.49, "HSE06-D3(BJ)": 0.44, "rev-vdW-DF2": 0.23, "RPBE": 0.76}, {"member": "(000-1), at two neighbouring top atoms (bare C and bare C)", "note": "Its own record lists a doubt.", "r²SCAN+rVV10": 1.14, "HSE06-D3(BJ)": 1.1, "rev-vdW-DF2": 0.73, "RPBE": 1.52}, {"member": "(0001) with bilayer steps, at two neighbouring atoms of a step's edge (bare C and bare C)", "note": "Its own record lists a doubt.", "r²SCAN+rVV10": 1.68, "HSE06-D3(BJ)": 1.45, "rev-vdW-DF2": 1.29, "RPBE": 2.18, "ωB97M-V": 1.37}, {"member": "(0001), at two neighbouring top atoms (bare Si and bare Si)", "note": "No path was found."}, {"member": "(11-20), at two bonded surface atoms (bare Si and bare C)", "r²SCAN+rVV10": 0.47, "HSE06-D3(BJ)": 0.38, "rev-vdW-DF2": 0.42, "RPBE": 1.1, "ωB97M-V": 0.5}], "agreement": {"margin": 0.03, "all methods but RPBE": {"on_each_member's_sign": {"agree": 4, "disagree": 0}, "on_each_pair's_order": {"agree": 5, "disagree": 1}}, "all methods": {"on_each_member's_sign": {"agree": 4, "disagree": 0}, "on_each_pair's_order": {"agree": 5, "disagree": 1}}, "HSE06-D3(BJ) against r²SCAN+rVV10": {"on_each_member's_sign": {"agree": 4, "disagree": 0}, "on_each_pair's_order": {"agree": 5, "disagree": 0, "too_close_to_tell": 1}, "mean_difference": -0.102, "mean_absolute_difference_as_percent_of_the_mean_size": 10.8, "mean_absolute_difference_in_changes_between_members_as_percent_of_their_mean_size": 14.3}, "rev-vdW-DF2 against r²SCAN+rVV10": {"on_each_member's_sign": {"agree": 4, "disagree": 0}, "on_each_pair's_order": {"agree": 5, "disagree": 0, "too_close_to_tell": 1}, "mean_difference": -0.277, "mean_absolute_difference_as_percent_of_the_mean_size": 29.4, "mean_absolute_difference_in_changes_between_members_as_percent_of_their_mean_size": 28.3}, "ωB97M-V against r²SCAN+rVV10": {"on_each_member's_sign": {"agree": 2, "disagree": 0}, "on_each_pair's_order": {"agree": 1, "disagree": 0}, "mean_difference": -0.14, "mean_absolute_difference_as_percent_of_the_mean_size": 15.8, "mean_absolute_difference_in_changes_between_members_as_percent_of_their_mean_size": 28.1}, "RPBE against r²SCAN+rVV10": {"on_each_member's_sign": {"agree": 4, "disagree": 0}, "on_each_pair's_order": {"agree": 5, "disagree": 0, "too_close_to_tell": 1}, "mean_difference": 0.445, "mean_absolute_difference_as_percent_of_the_mean_size": 47.1, "mean_absolute_difference_in_changes_between_members_as_percent_of_their_mean_size": 28.0}}}, {"quantity": "the saddle's energy from the gas, in eV", "methods_and_checks": ["Plane-wave PAW DFT on slabs in the DFT code, with no zero-point terms. A learned potential proposed the structures, r²SCAN+rVV10 converged them, and any other method is a single point on those. This sort of step missed our check against measurements. Against 3 measured activation energies of hydrides' and HCl's sticking on Si(001) and Ge(001), with zero-point terms added and the lowest of our mechanisms for each, r²SCAN+rVV10 was off by 0.33 eV on average (98% of their mean size), and too low in each. On the same structures the error was 0.26 eV (77%) in HSE06-D3(BJ), 0.21 eV (62%) in rev-vdW-DF2, 0.19 eV (57%) in RPBE. An apparent activation energy of sticking is only a rough measure of the saddle's energy from the gas. RPBE has no dispersion term, so can put a state that dispersion binds, as it does a large adsorbed molecule, far too high. The methods' agreement is therefore also counted without it."], "members": [{"member": "(000-1) with bilayer steps, at two neighbouring atoms of a step's edge (bare Si and bare Si)", "note": "Its own record lists a doubt. The program warned of one of its states in RPBE.", "r²SCAN+rVV10": 0.09, "HSE06-D3(BJ)": -0.14, "rev-vdW-DF2": -0.18, "RPBE": 0.76}, {"member": "(000-1), at two neighbouring top atoms (bare C and bare C)", "note": "Its own record lists a doubt.", "r²SCAN+rVV10": 0.74, "HSE06-D3(BJ)": 0.52, "rev-vdW-DF2": 0.35, "RPBE": 1.52}, {"member": "(0001) with bilayer steps, at two neighbouring atoms of a step's edge (bare C and bare C)", "note": "Its own record lists a doubt.", "r²SCAN+rVV10": 1.33, "HSE06-D3(BJ)": 0.93, "rev-vdW-DF2": 0.94, "RPBE": 2.18, "ωB97M-V": 0.92}, {"member": "(0001), at two neighbouring top atoms (bare Si and bare Si)", "note": "No path was found."}, {"member": "(11-20), at two bonded surface atoms (bare Si and bare C)", "r²SCAN+rVV10": 0.0, "HSE06-D3(BJ)": -0.26, "rev-vdW-DF2": -0.02, "RPBE": 1.1, "ωB97M-V": -0.09}], "agreement": {"margin": 0.03, "all methods but RPBE": {"on_each_member's_sign": {"agree": 2, "disagree": 1, "too_close_to_tell": 1}, "on_each_pair's_order": {"agree": 5, "disagree": 1}}, "all methods": {"on_each_member's_sign": {"agree": 2, "disagree": 2}, "on_each_pair's_order": {"agree": 5, "disagree": 1}}, "HSE06-D3(BJ) against r²SCAN+rVV10": {"on_each_member's_sign": {"agree": 2, "disagree": 1, "too_close_to_tell": 1}, "on_each_pair's_order": {"agree": 6, "disagree": 0}, "mean_difference": -0.278, "mean_absolute_difference_as_percent_of_the_mean_size": 51.4, "mean_absolute_difference_in_changes_between_members_as_percent_of_their_mean_size": 12.3}, "rev-vdW-DF2 against r²SCAN+rVV10": {"on_each_member's_sign": {"agree": 2, "disagree": 1, "too_close_to_tell": 1}, "on_each_pair's_order": {"agree": 5, "disagree": 1}, "mean_difference": -0.268, "mean_absolute_difference_as_percent_of_the_mean_size": 49.5, "mean_absolute_difference_in_changes_between_members_as_percent_of_their_mean_size": 26.5}, "ωB97M-V against r²SCAN+rVV10": {"on_each_member's_sign": {"agree": 1, "disagree": 0, "too_close_to_tell": 1}, "on_each_pair's_order": {"agree": 1, "disagree": 0}, "mean_difference": -0.25, "mean_absolute_difference_as_percent_of_the_mean_size": 37.6, "mean_absolute_difference_in_changes_between_members_as_percent_of_their_mean_size": 24.1}, "RPBE against r²SCAN+rVV10": {"on_each_member's_sign": {"agree": 3, "disagree": 0, "too_close_to_tell": 1}, "on_each_pair's_order": {"agree": 5, "disagree": 1}, "mean_difference": 0.85, "mean_absolute_difference_as_percent_of_the_mean_size": 157.4, "mean_absolute_difference_in_changes_between_members_as_percent_of_their_mean_size": 29.3}}}, {"quantity": "the adsorption energy, in eV", "methods_and_checks": ["Plane-wave PAW DFT on slabs in the DFT code, with no zero-point terms. A learned potential proposed the structures, r²SCAN+rVV10 converged them, and any other method is a single point on those. This sort of step missed our check against measurements. Against 3 measured activation energies of hydrides' and HCl's sticking on Si(001) and Ge(001), with zero-point terms added and the lowest of our mechanisms for each, r²SCAN+rVV10 was off by 0.33 eV on average (98% of their mean size), and too low in each. On the same structures the error was 0.26 eV (77%) in HSE06-D3(BJ), 0.21 eV (62%) in rev-vdW-DF2, 0.19 eV (57%) in RPBE. An apparent activation energy of sticking is only a rough measure of the saddle's energy from the gas. RPBE has no dispersion term, so can put a state that dispersion binds, as it does a large adsorbed molecule, far too high. The methods' agreement is therefore also counted without it."], "members": [{"member": "(000-1) with bilayer steps, at two neighbouring atoms of a step's edge (bare Si and bare Si)", "note": "Its own record lists a doubt. The program warned of one of its states in RPBE.", "r²SCAN+rVV10": -0.4, "HSE06-D3(BJ)": -0.58, "rev-vdW-DF2": -0.41, "RPBE": 0.19}, {"member": "(000-1), at two neighbouring top atoms (bare C and bare C)", "note": "Its own record lists a doubt.", "r²SCAN+rVV10": -0.39, "HSE06-D3(BJ)": -0.58, "rev-vdW-DF2": -0.38, "RPBE": 0.23}, {"member": "(0001) with bilayer steps, at two neighbouring atoms of a step's edge (bare C and bare C)", "note": "Its own record lists a doubt.", "r²SCAN+rVV10": -0.35, "HSE06-D3(BJ)": -0.52, "rev-vdW-DF2": -0.35, "RPBE": 0.22, "ωB97M-V": -0.45}, {"member": "(11-20), at two bonded surface atoms (bare Si and bare C)", "r²SCAN+rVV10": -0.47, "HSE06-D3(BJ)": -0.65, "rev-vdW-DF2": -0.44, "RPBE": 0.28, "ωB97M-V": -0.59}], "agreement": {"margin": 0.03, "all methods but RPBE": {"on_each_member's_sign": {"agree": 4, "disagree": 0}, "on_each_pair's_order": {"agree": 3, "disagree": 0, "too_close_to_tell": 3}}, "all methods": {"on_each_member's_sign": {"agree": 0, "disagree": 4}, "on_each_pair's_order": {"agree": 0, "disagree": 3, "too_close_to_tell": 3}}, "HSE06-D3(BJ) against r²SCAN+rVV10": {"on_each_member's_sign": {"agree": 4, "disagree": 0}, "on_each_pair's_order": {"agree": 5, "disagree": 0, "too_close_to_tell": 1}, "mean_difference": -0.18, "mean_absolute_difference_as_percent_of_the_mean_size": 44.7, "mean_absolute_difference_in_changes_between_members_as_percent_of_their_mean_size": 16.2}, "rev-vdW-DF2 against r²SCAN+rVV10": {"on_each_member's_sign": {"agree": 4, "disagree": 0}, "on_each_pair's_order": {"agree": 3, "disagree": 0, "too_close_to_tell": 3}, "mean_difference": 0.0075, "mean_absolute_difference_as_percent_of_the_mean_size": 3.1, "mean_absolute_difference_in_changes_between_members_as_percent_of_their_mean_size": 35.1}, "ωB97M-V against r²SCAN+rVV10": {"on_each_member's_sign": {"agree": 2, "disagree": 0}, "on_each_pair's_order": {"agree": 1, "disagree": 0}, "mean_difference": -0.11, "mean_absolute_difference_as_percent_of_the_mean_size": 26.8, "mean_absolute_difference_in_changes_between_members_as_percent_of_their_mean_size": 16.7}, "RPBE against r²SCAN+rVV10": {"on_each_member's_sign": {"agree": 0, "disagree": 4}, "on_each_pair's_order": {"agree": 0, "disagree": 3, "too_close_to_tell": 3}, "mean_difference": 0.633, "mean_absolute_difference_as_percent_of_the_mean_size": 157.1, "mean_absolute_difference_in_changes_between_members_as_percent_of_their_mean_size": 154.1}}}, {"quantity": "the reaction energy, in eV", "methods_and_checks": ["Plane-wave PAW DFT on slabs in the DFT code, with no zero-point terms. A learned potential proposed the structures, r²SCAN+rVV10 converged them, and any other method is a single point on those. This sort of step missed our check against measurements. Against 3 measured activation energies of hydrides' and HCl's sticking on Si(001) and Ge(001), with zero-point terms added and the lowest of our mechanisms for each, r²SCAN+rVV10 was off by 0.33 eV on average (98% of their mean size), and too low in each. On the same structures the error was 0.26 eV (77%) in HSE06-D3(BJ), 0.21 eV (62%) in rev-vdW-DF2, 0.19 eV (57%) in RPBE. An apparent activation energy of sticking is only a rough measure of the saddle's energy from the gas. RPBE has no dispersion term, so can put a state that dispersion binds, as it does a large adsorbed molecule, far too high. The methods' agreement is therefore also counted without it."], "members": [{"member": "(000-1) with bilayer steps, at two neighbouring atoms of a step's edge (bare Si and bare Si)", "note": "Its own record lists a doubt. The program warned of one of its states in RPBE.", "r²SCAN+rVV10": -3.04, "HSE06-D3(BJ)": -3.54, "rev-vdW-DF2": -3.09, "RPBE": -1.81}, {"member": "(000-1), at two neighbouring top atoms (bare C and bare C)", "note": "Its own record lists a doubt.", "r²SCAN+rVV10": -2.49, "HSE06-D3(BJ)": -3.07, "rev-vdW-DF2": -2.73, "RPBE": -1.22}, {"member": "(0001) with bilayer steps, at two neighbouring atoms of a step's edge (bare C and bare C)", "note": "Its own record lists a doubt.", "r²SCAN+rVV10": -1.05, "HSE06-D3(BJ)": -1.65, "rev-vdW-DF2": -1.37, "RPBE": 0.23, "ωB97M-V": -1.7}, {"member": "(0001), at two neighbouring top atoms (bare Si and bare Si)", "note": "Its own record lists a doubt.", "r²SCAN+rVV10": -2.66, "HSE06-D3(BJ)": -3.21, "rev-vdW-DF2": -2.75, "RPBE": -1.46, "ωB97M-V": -3.23}, {"member": "(11-20), at two bonded surface atoms (bare Si and bare C)", "r²SCAN+rVV10": -1.76, "HSE06-D3(BJ)": -2.19, "rev-vdW-DF2": -1.7, "RPBE": -0.18, "ωB97M-V": -2.05}], "agreement": {"margin": 0.03, "all methods but RPBE": {"on_each_member's_sign": {"agree": 5, "disagree": 0}, "on_each_pair's_order": {"agree": 9, "disagree": 0, "too_close_to_tell": 1}}, "all methods": {"on_each_member's_sign": {"agree": 4, "disagree": 1}, "on_each_pair's_order": {"agree": 9, "disagree": 0, "too_close_to_tell": 1}}, "HSE06-D3(BJ) against r²SCAN+rVV10": {"on_each_member's_sign": {"agree": 5, "disagree": 0}, "on_each_pair's_order": {"agree": 10, "disagree": 0}, "mean_difference": -0.532, "mean_absolute_difference_as_percent_of_the_mean_size": 24.2, "mean_absolute_difference_in_changes_between_members_as_percent_of_their_mean_size": 8.6}, "rev-vdW-DF2 against r²SCAN+rVV10": {"on_each_member's_sign": {"agree": 5, "disagree": 0}, "on_each_pair's_order": {"agree": 9, "disagree": 0, "too_close_to_tell": 1}, "mean_difference": -0.128, "mean_absolute_difference_as_percent_of_the_mean_size": 6.9, "mean_absolute_difference_in_changes_between_members_as_percent_of_their_mean_size": 19.5}, "ωB97M-V against r²SCAN+rVV10": {"on_each_member's_sign": {"agree": 3, "disagree": 0}, "on_each_pair's_order": {"agree": 3, "disagree": 0}, "mean_difference": -0.503, "mean_absolute_difference_as_percent_of_the_mean_size": 27.6, "mean_absolute_difference_in_changes_between_members_as_percent_of_their_mean_size": 22.4}, "RPBE against r²SCAN+rVV10": {"on_each_member's_sign": {"agree": 4, "disagree": 1}, "on_each_pair's_order": {"agree": 10, "disagree": 0}, "mean_difference": 1.31, "mean_absolute_difference_as_percent_of_the_mean_size": 59.6, "mean_absolute_difference_in_changes_between_members_as_percent_of_their_mean_size": 16.6}}}]}